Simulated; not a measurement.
{"formula": "ZrTiSb", "space_group": "P4/nmm", "property": "electric field gradients and quadrupole couplings", "method": {"name": "r²SCAN", "program": "dft", "known_error": "In our tests on 74 crystals, none a known magnet or with a U, 83 quadrupole couplings lay typically 10% from the measured ones, but small ones can be far off, and in four salts with nearly degenerate d orbitals Fe's Mössbauer splittings were mostly 1.6 to 3 times too large."}, "notes": ["The gradients are for atoms at rest. Vzz is the tensor's principal value of largest size. A coupling is the size of eQVzz/h, for the isotope's tabulated quadrupole moment Q (Stone, IAEA, INDC(NDS)-0833, 2021).", "Spin–orbit coupling is left out, which can move the gradients at and beside Sb. In our tests it moved some heavy elements' by next to nothing, and Bi's in Bi₂Se₃ by over half.", "The gradients are those of the magnetic state, whose order, uneven filling of the orbitals or slight distortion can give a site a gradient or an asymmetry that the structure's symmetry forbids. Where it makes a site's atoms differ, the largest is given. An NQR line leaves out the hyperfine field of that order, which would split it."], "caution": "Some of these results are doubtful; see the notes after them.", "structure": {"origin_choice": 2, "cell": {"a": 3.963, "c": 7.87}, "sites": [["Zr", "2c", 0.25, 0.25, 0.3653], ["Ti", "2a", 0.75, 0.25, 0], ["Sb", "2c", 0.25, 0.25, 0.7431]], "relaxed_in": "r²SCAN", "starting_structure": "a calculated one from the Alexandria database"}, "values": {"sites": {"Zr": {"Vzz_1e21_V_per_m2": -5.11, "asymmetry": 0.05, "isotope": "91Zr", "quadrupole_coupling_size_MHz": 21.7, "highest_NQR_line_MHz": 6.52}, "Ti": {"Vzz_1e21_V_per_m2": 1.42, "asymmetry": 0.15, "isotope": "49Ti", "quadrupole_coupling_size_MHz": 8.5, "highest_NQR_line_MHz": 1.82}, "Sb": {"Vzz_1e21_V_per_m2": 0.39, "asymmetry": 0.61, "Vzz_axis": "towards a neighbouring Zr", "isotope": "121Sb", "quadrupole_coupling_size_MHz": 5.1, "highest_NQR_line_MHz": 1.44}}}, "ground_state": {"method": "r²SCAN", "program": "dft", "energy_above_hull_meV_per_atom": 0, "magnetic_order": "antiferromagnetic"}, "notes_on_the_results": {"notes": ["At Sb, a coarser mesh of k-points changes the gradient by 7%.", "By Löwdin's projections, Sb's p orbital along the axis of Vzz holds 1.29 electrons, and the two across it 1.27 each on average. These counts move charge from anions to cations, so they compare only between sites with like neighbours, and to about 0.03 electron. In our tests an imbalance of under 0.2 electron followed the gradient poorly.", "At Zr and Ti, a coarser mesh of k-points may change the gradient by up to a quarter, or by 0.04 × 10²¹ V/m² where it is small.", "The remaining notes are on the crystal's structure and ground state.", "Only some starts reach its moments, and DFT often gives such a metal moments that the real one lacks, so this one's may not be real.", "In its magnetic order, a distortion strains the crystal by up to 0.8% and shifts atoms by up to 0.02 Å, which is averaged out in the structure that is given."]}, "run_times": {"this_property": ["r²SCAN single point with electric field gradients, 2 runs (12 atoms, spin-polarised): 77 s (384 k-points) and 2.5 min (792 k-points) on 16 vCPUs (AMD EPYC).", "r²SCAN single point (12 atoms, 400 k-points, spin-polarised): 98 s on 16 vCPUs (AMD EPYC).", "Together these used 86 vCPU-minutes."]}}